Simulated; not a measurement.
{"formula": "PrCdAsO", "space_group": "P4/nmm", "property": "orbital make-up of the electronic states", "method": {"name": "r²SCAN, with Löwdin's projections of the states", "program": "our DFT code", "known_error": "In our tests on 61 crystals, our DFT code and VASP agreed within 0.05 eV on a centre and 1 point on a share nine times in ten, but another choice of orbitals often changes a share by 10 to 60% of itself, and typically moves a centre by 0.1 eV, or by 0.3 for an early metal's d and 0.7 for a metal's p."}, "notes": ["Our DFT code projects the states on free atoms' orbitals, made orthogonal by Löwdin's method, and our own script averages over energy, so counts and shares are approximate.", "A shell's centre is the mean energy of the middle 80% of its filled states, over all its element's atoms, and its marks are the means around their 10% and 90% points. Its count includes its share of the bonds, so a formally empty shell has one too.", "What a shell has below the lowest energy that is counted, as in the 2s bands of N, O and F, is left out, so its count can be short.", "In our tests against measurement (in arXiv:1505.05245 and arXiv:2007.11150), r²SCAN put the d states of Zn and Cd 1.6 to 3.2 eV too high.", "Energies are from the valence-band top, and states are counted down to −12 eV, or −17 for Cd 4d and As 4s. A shell may have gaps between its marks, so its centre is a mean and needn't be a level. Weight in a distant band can pull a mark far out, and the centre too.", "The shares of the highest filled and the lowest empty state are means over any states that are degenerate with them. Those within 0.3 eV can differ, since a flatter band nearby can outweigh that state.", "The rest of the states lies in shells that aren't named, such as most elements' outer s, or in no orbital, as between the atoms. At the lowest empty state it is so large that the named shells are a poor description. Most metals' empty p shells aren't projected on, so their neighbours' counts and shares take in part of that weight.", "The d shell of Pr is wide enough to take in part of the neighbours' states, so its weight in the filled states can be too high.", "The remaining notes are on the crystal's structure and ground state.", "Pr is calculated as trivalent, with its 4f electrons held in the core, so their moment and levels are left out. Its PAW file is pslibrary's, regenerated with an added f projector that was set by agreement with VASP.", "Pr's filled 4f level can really lie above the anions' bands, and narrow the gap greatly.", "The gap in r²SCAN is typically 20 to 30% too narrow, by our tests."], "values": {"filled_shells": {"Pr 5d": {"electrons_per_atom": 1.4, "centre_eV": -3.95, "lower_mark_eV": -6.4, "upper_mark_eV": -1.8}, "Cd 4d": {"electrons_per_atom": 10.0, "centre_eV": -9.09, "lower_mark_eV": -9.9, "upper_mark_eV": -8.6}, "As 4s": {"electrons_per_atom": 1.8, "centre_eV": -10.54, "lower_mark_eV": -11.4, "upper_mark_eV": -6.2}, "As 4p": {"electrons_per_atom": 4.4, "centre_eV": -2.26, "lower_mark_eV": -5.1, "upper_mark_eV": -0.7}, "O 2p": {"electrons_per_atom": 4.8, "centre_eV": -3.75, "lower_mark_eV": -4.6, "upper_mark_eV": -2.6}}, "shares_within_0.3_eV_of_the_valence_band_top_percent": {"As 4p": 84, "Pr 5d": 6, "O 2p": 4, "Cd 4d": 3, "the rest": 3}, "shares_within_0.3_eV_of_the_conduction_band_bottom_percent": {"Pr 5d": 53, "As 4p": 8, "O 2p": 5, "As 4s": 4, "Cd 4d": 1, "the rest": 29}, "shares_of_the_highest_filled_state_percent": {"As 4p": 84, "O 2p": 6, "Pr 5d": 5, "Cd 4d": 3, "the rest": 2}, "shares_of_the_lowest_empty_state_percent": {"As 4p": 25, "As 4s": 19, "Pr 5d": 6, "the rest": 50}}, "structure": {"origin_choice": 2, "cell": {"a": 4.201, "c": 9.302}, "sites": [["Pr", "2c", 0.25, 0.25, 0.3772], ["Cd", "2a", 0.75, 0.25, 0], ["As", "2c", 0.25, 0.25, 0.8074], ["O", "2b", 0.75, 0.25, 0.5]], "relaxed_in": "r²SCAN", "starting_structure": "a calculated one, made by putting other elements into a structure from the Materials Project or the Crystallography Open Database and relaxing it with the learned potential PET-OMat"}, "ground_state": {"method": "r²SCAN", "program": "our DFT code", "energy_above_hull_meV_per_atom": 0, "magnetic_order_without_4f_moments": "none"}, "run_times": {"this_property": ["Our DFT code, r²SCAN single point with density of states (8 atoms, 108 k-points, 1,014-point k-mesh for the density of states): 12 s on 16 vCPUs (Intel Xeon)."]}}